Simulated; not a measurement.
{"formula": "NpCd11", "space_group": "Pm-3m", "property": "Mössbauer parameters", "of": {"nucleus": "237Np"}, "method": {"name": "r²SCAN", "program": "dft", "known_error": "In our tests its isomer shifts missed 6 measured ones by 6 mm/s on average, of a range of 92."}, "notes": ["The parameters are for atoms at rest. They are calculated with harder PAW data than usual. Velocities are for the γ ray of 59.54 keV. The coupling is eQVzz, for the ground level's tabulated quadrupole moment Q of +3886 mb (Stone, IAEA, INDC(NDS)-0833, 2021).", "The isomer shift is against NpAl₂, from the density at the nucleus by a straight line that is fitted to the measured shifts of 6 sites. So few sites, of which only one is in a metal, make the known error itself unsure. The one of Np(VI) was missed by 16 mm/s when it was left out of the fit. We haven't compared this nucleus's calculated couplings with measured ones.", "Spin–orbit coupling is left out, which can move the gradients at and beside Np. In our tests it moved some heavy elements' by next to nothing, and Bi's in Bi₂Se₃ by over half.", "The gradients are those of the magnetic state, whose order, uneven filling of the orbitals or slight distortion can give a site a gradient or an asymmetry that the structure's symmetry forbids.", "The remaining notes are on the crystal's structure and ground state.", "A partly filled 5f shell has several states in r²SCAN, and a calculation can end in one that is up to 0.1 eV per atom above the lowest, with another gap and another ranking of the magnetic orders. In our tests, r²SCAN's volumes for metals with moments on uranium, plutonium or americium ran from 6% too small to 15% too large.", "The ground state's moments on neptunium are the spins alone, without the orbital moments that spin–orbit coupling brings. The real moments on neptunium, and their order, may be quite different, and in many such metals they vanish.", "Spin–orbit coupling, which is left out, splits the 5f bands of neptunium, and DFT can miss strong correlation in them, so the real states at the Fermi level may be quite different.", "r²SCAN can give a metal moments that are too large, or that the real one lacks, and can choose the wrong order."], "values": {"sites": {"Np": {"isomer_shift_mm_per_s": 30, "quadrupole_coupling_mm_per_s": null}}}, "structure": {"cell": {"a": 9.325}, "sites": [["Np", "3c", 0, 0.5, 0.5], ["Cd", "1a", 0, 0, 0], ["Cd", "8g", 0.3432, 0.3432, 0.3432], ["Cd", "12i", 0, 0.2345, 0.2345], ["Cd", "12j", 0.5, 0.1554, 0.1554]], "relaxed_in": "r²SCAN", "starting_structure": "a calculated one from the Materials Project"}, "ground_state": {"method": "r²SCAN", "program": "dft", "energy_above_hull_meV_per_atom": 0, "magnetic_order": "antiferromagnetic"}, "notes_on_the_results": {"notes": ["At Np the calculation gives a quadrupole coupling eQVzz of +24.00 to +25.23 mm/s, from Vzz = +12.3 to +12.9 along ⟨100⟩ and η = 0.02 to 0.07, with Vzz in 10²¹ V/m².", "No quadrupole coupling is given as a value, since the f shell may be partly filled, and this calculation can't be relied on for which of its orbitals are filled.", "No hyperfine field is given, since at Np it usually comes mostly from the 5f electrons' orbital moment, which needs spin–orbit coupling."]}, "run_times": {"this_property": ["r²SCAN single point with electric field gradients, 2 runs (72 atoms, spin-polarised, 800 eV cutoff): 62 min (54 k-points) and 78 min (72 k-points) on 32 vCPUs (Intel Xeon)."]}}